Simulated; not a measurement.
{"formula": "Ba6SbP3", "space_group": "P2_1/m", "property": "band gap under pressure", "method": {"name": "r²SCAN+rVV10, from cells of slightly less and more volume with the shape and atoms relaxed, at 0 K", "program": "dft", "known_error": "In our tests of r²SCAN on nine mostly stiff crystals without moments, the gap's dE/d ln V was on average 1.0 eV from the measured one and its dE/dP 7 meV per GPa, though a soft crystal's error per GPa can be many times that."}, "notes": ["The slopes leave out spin–orbit coupling, which can change them.", "The remaining notes are on the crystal's structure and ground state.", "Without spin–orbit coupling, a narrow gap in r²SCAN+rVV10 of a compound of Sb, Te, Hg or Tl can be too wide as well as too narrow."], "values": {"gap_slope_with_pressure_meV_per_GPa": -71.3, "gap_slope_with_log_volume_eV": 2.14, "least_direct_gap_slope_with_log_volume_eV": 2.14, "hydrostatic_bulk_modulus_GPa": 30.0}, "structure": {"cell": {"a": 12.9, "b": 4.836, "c": 13.345, "beta": 107.23}, "sites": [["Ba", "2e", 0.0307, 0.25, 0.398], ["Ba", "2e", 0.103, 0.25, 0.9432], ["Ba", "2e", 0.3789, 0.25, 0.5447], ["Ba", "2e", 0.58, 0.25, 0.9104], ["Ba", "2e", 0.6998, 0.25, 0.242], ["Ba", "2e", 0.7778, 0.25, 0.7271], ["Sb", "2e", 0.4408, 0.25, 0.3008], ["P", "2e", 0.0466, 0.25, 0.1693], ["P", "2e", 0.3376, 0.25, 0.912], ["P", "2e", 0.816, 0.25, 0.4945]], "relaxed_in": "r²SCAN+rVV10", "starting_structure": "a calculated one from the Alexandria database"}, "ground_state": {"method": "r²SCAN+rVV10", "program": "dft", "energy_above_hull_meV_per_atom": 17, "band_gap_eV": 0.78, "band_gap_with_spin_orbit_eV": 0.75, "magnetic_order": "none"}, "notes_on_the_results": {"notes": ["With 2% less and more volume (steps of 0.02 in ln V), and the shape and atoms relaxed, the pressure changes by +0.62 and −0.58 GPa, which is a bulk modulus of 30.0 GPa. Each 1% of volume changes a by 0.39%, b by 0.32% and c by 0.27%, and the angles too.", "The r²SCAN+rVV10 gap changes by −45 meV when squeezed and by +41 meV when stretched, so dE/d ln V is 2.14 eV and dE/dP is −71.3 meV per GPa.", "The gap stays direct, so the least direct gap has nearly the same slope."]}, "run_times": {"this_property": ["r²SCAN+rVV10 relaxation in a fixed cell, 7 runs (20 atoms, 48 k-points): from 16 s (1 step) to 55 s (4 steps) on 16 vCPUs (AMD EPYC), summing to 3.9 min.", "r²SCAN+rVV10 single point with band energies, 3 runs (20 atoms, 36 k-points, bands at 18 k-points): 9 to 16 s each on 16 vCPUs (AMD EPYC), summing to 39 s.", "Together these used 73 vCPU-minutes."]}}